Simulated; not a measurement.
{"property": "how strain changes a hop's barrier", "host": "bixbyite In2O3", "formula": "In2O3", "defect": "F on a site of O paired with a vacancy of O", "symbol": "F_O–v_O", "method": "Plane-wave PAW DFT, in a supercell of 160 sites with one k-point away from Γ, Gaussian smearing of 0.01 eV and no symmetry, at 0 K and without vibrations, dispersion or spin–orbit coupling. The starts are the lowest form and the highest saddle of the lowest path for long-range travel that a search with elastic bands had found in r²SCAN, without strain and with an older build. That path keeps the vacancy within 4.5 Å of the guest. r²SCAN relaxed the atoms to 0.005 eV/Å without strain, and to 0.01 at each strain of the series. The saddle, to twice those forces, came from a minimum-mode search that tested its curvature and order once but not its ends, and was mostly followed by relaxations across that mode and our own Newton steps along it. HSE06 and PBEsol each moved the atoms again, without strain. Each method has its own lattice and elastic constants, and its cutoff's middle is 570 eV in r²SCAN, 510 eV in HSE06 and 510 eV in PBEsol. Each relaxed cell was searched for lower electronic states. A strained one starts from the unstrained structure and magnetic order, so another form may come lower under strain. Dipoles come from the stress less the perfect supercell's, averaged over the defect's own symmetry. Charged formation energies have Kumagai and Oba's correction, with r²SCAN's static permittivity and its slope in the strain. Their dipoles take the band edge's own slope, in place of the program's estimated offset. A barrier is a plain difference of energies.", "known_error": "This kind missed its check against measurements. The main methods missed five measured migration volumes, all small, by 93% of their mean size on average. Only one was in a host with a gap, germanium, where r²SCAN has the right sign but over twice the size. No saddle's anisotropy was checked. A migration volume can depend on the supercell's size, mostly in oxides and Ge. In r²SCAN a larger supercell changed 13 of 77 migration volumes by over 10% and 0.5 Å³, with a median of 19% among those. Ten of them were among the 32 in oxides, and two among the five in Ge.", "definitions": "Strain and stress are positive in tension. The conventional cell's a lies along x and its b in the plane of x and y, and tensors are listed as xx, yy, zz, yz, xz and xy. The elastic dipole is minus the formation energy's slope in the strain, with the atoms' chemical potentials fixed. The relaxation volume is that energy's slope in the pressure, where 1 Å³ is 6.24 meV/GPa. It's the crystal's change of volume at a fixed number of sites. An atom's listed neighbours are only its nearest, and may leave out bonds that are over about a tenth longer. So these volumes and the series leave out the new site that a vacancy's atom may take elsewhere, which its formation volume and enthalpy would include. A charged defect's values depend on where its electrons go, and have the Fermi level tied to the valence band's top unless they name the conduction band. Where a strain splits either edge, dipoles and slopes take its mean. The barrier is the saddle's energy over the lowest form's, which needn't lie beside it, and leaves out the defect's formation. The migration dipole is the saddle's less the mean over the lowest form's orientations, and a positive migration volume means that pressure raises the barrier. Under biaxial strain the crystal is a film on the named plane with a free face, and under uniaxial stress a bar along the named direction with free sides, both by linear elasticity. Slopes are for the printed orientation under each equivalent plane or direction. The series takes at each sign the one that lowers the energy most, as if the defect could turn, and does so for the form and the saddle separately, so it gives the easiest copy of this hop, which needn't be enough for long-range travel. The barrier's slopes hold only while a strain splits the lowest form's orientations by less than kT.", "notes": ["The guest and the vacancy have formal charges of one sign, so the pair may not stay together.", "Another saddle on the path lay within 0.15 eV of this one, and could become the highest under strain.", "Another form lay within 0.15 eV of the lowest, and could fall below it under strain.", "At the charge +3: In the search this pair lay above its separated parts at every Fermi level, so it isn't bound, and would last only while they can't move.", "This charge needn't be the stable one at a given Fermi level.", "In r²SCAN the correction for the charge's images gives +3 Å³ of the relaxation volume of the lowest form, which is less sure for that.", "In r²SCAN the correction for the charge's images gives +3 Å³ of the relaxation volume of the saddle, which is less sure for that."], "host_crystal": {"space_group": "Ia-3", "a_b_c_Å": {"r²SCAN": [10.157, 10.157, 10.157], "HSE06": [10.139, 10.139, 10.139], "PBEsol": [10.161, 10.161, 10.161]}, "volume_per_atom_Å3": {"r²SCAN": 13.1, "HSE06": 13.03, "PBEsol": 13.11}, "bulk_modulus_GPa": {"r²SCAN": 169, "HSE06": 171, "PBEsol": 159}, "elastic_constants_in_r²SCAN_GPa": {"C11": 254, "C12": 127, "C44": 65}, "band_gap_eV": {"r²SCAN": 1.67, "HSE06": 2.64, "PBEsol": 1.04}, "gap_under_pressure_meV_per_GPa": {"r²SCAN": 33.7, "HSE06": 37.1, "PBEsol": 33.1}}, "lowest_form": {"charge": 3, "net_spin_μB": 0, "structure_in_r²SCAN": {"point_group_within_0.1_Å": "1", "in_words": "One F has 4 In at 2.21 to 2.41 Å, and lies on a site of O, which in the perfect crystal has 4 neighbours at a mean 2.19 Å. A site of O, which in the perfect crystal has 4 neighbours at a mean 2.19 Å, is empty, with 4 In at 2.30 to 2.47 Å from its middle.", "nearest_atoms_Å": ["F 1.21 -1.09 -1.59", "In -0.44 0.01 -2.56", "In 0.46 -0.11 2.62", "In 2.62 -2.66 -2.53", "In 2.59 -0.34 0.12", "In 0.02 2.65 0.27", "In -2.69 2.66 2.61", "In -0.04 -2.66 -0.27", "In -2.71 0.21 -0.16"]}, "Bader_charges_and_volumes_in_r²SCAN": "F -0.81 e and 12.4 Å³; the perfect host's In +1.96 e and 12.3 Å³; the perfect host's O -1.30 e and 13.6 Å³", "elastic_dipole_eV": {"r²SCAN": [7.7, 7.4, 7.4, 1.7, 0.4, -1.4], "HSE06": [7.6, 7.1, 7.2, 1.9, 0.8, -1.8], "PBEsol": [7.9, 7.5, 7.6, 1.5, 0.5, -1.4]}, "relaxation_volume_Å3": {"r²SCAN": 7.1, "HSE06": 6.9, "PBEsol": 7.7}, "relaxation_volume_with_the_Fermi_level_at_the_conduction_band_Å3": {"r²SCAN": 23.3, "HSE06": 24.7, "PBEsol": 23.6}}, "saddle": {"charge": 3, "net_spin_μB": 0, "structure_in_r²SCAN": {"point_group_within_0.1_Å": "1", "in_words": "One F has 4 In at 2.12 to 2.48 Å, and lies on a site of O, which in the perfect crystal has 4 neighbours at a mean 2.19 Å. One O lies between the sites, with 2 In at 2.00 Å. A site of O, which in the perfect crystal has 4 neighbours at a mean 2.19 Å, is empty, with 4 In at 2.22 to 2.45 Å from its middle. A site of O, which in the perfect crystal has 4 neighbours at a mean 2.19 Å, is empty, with 4 In at 2.26 to 2.40 Å from its middle.", "nearest_atoms_Å": ["O -0.34 0.30 -0.85", "F 1.86 -0.65 1.82", "In -2.07 -0.05 -1.78", "In 0.30 0.56 1.03", "In 0.62 -2.13 -2.10", "In 3.18 -2.24 0.87", "In 3.24 0.08 3.56", "In 0.72 2.92 -1.34", "In -2.08 -2.19 1.04", "In -2.05 3.03 1.04", "In 0.54 -2.26 3.17"]}, "Bader_charges_and_volumes_in_r²SCAN": "F -0.81 e and 12.3 Å³; O -1.28 e and 16.6 Å³", "elastic_dipole_eV": {"r²SCAN": [12.2, 9.0, 11.1, 2.2, -1.8, 3.0], "HSE06": [12.4, 9.4, 11.3, 2.6, -2.1, 2.9], "PBEsol": [11.9, 8.9, 10.9, 2.1, -1.7, 2.6]}, "relaxation_volume_Å3": {"r²SCAN": 10.2, "HSE06": 10.4, "PBEsol": 10.6}, "relaxation_volume_with_the_Fermi_level_at_the_conduction_band_Å3": {"r²SCAN": 26.4, "HSE06": 28.2, "PBEsol": 26.5}}, "hop": {"largest_moves_between_its_ends": "O by (0.4, -2.4, 0.1) Å", "barrier_eV": {"r²SCAN": 1.11, "HSE06": 1.09, "PBEsol": 1.04}, "migration_dipole_eV": {"r²SCAN": [4.7, 1.5, 3.6, 2.2, -1.8, 3.0], "HSE06": [5.1, 2.1, 4.0, 2.6, -2.1, 2.9], "PBEsol": [4.2, 1.3, 3.2, 2.1, -1.7, 2.6]}, "migration_volume_Å3": {"r²SCAN": 3.1, "HSE06": 3.5, "PBEsol": 2.9}, "slopes_of_the_barrier": {"meV_per_%_of_biaxial_strain": {"(0 0 1)": {"r²SCAN": -26, "HSE06": -34, "PBEsol": -23}, "(0 1 0)": {"r²SCAN": -68, "HSE06": -70, "PBEsol": -62}, "(1 0 0)": {"r²SCAN": -3, "HSE06": -11, "PBEsol": -2}}, "meV_per_%_of_strain_under_uniaxial_stress": {"[1 1 0]": {"r²SCAN": -48, "HSE06": -50, "PBEsol": -43}, "[1 -1 0]": {"r²SCAN": 30, "HSE06": 27, "PBEsol": 28}, "[1 0 -1]": {"r²SCAN": -47, "HSE06": -52, "PBEsol": -43}, "[1 0 1]": {"r²SCAN": 1, "HSE06": 5, "PBEsol": 1}, "[0 1 -1]": {"r²SCAN": 28, "HSE06": 31, "PBEsol": 27}, "[0 1 1]": {"r²SCAN": -30, "HSE06": -39, "PBEsol": -29}}}, "classical_rates_with_an_assumed_prefactor_of_1e13_per_s": {"at_400_°C": {"log10_of_hops_per_s": {"r²SCAN": 4.7, "HSE06": 4.8, "PBEsol": 5.2}, "factor_at_1_GPa_of_pressure": {"r²SCAN": 0.72, "HSE06": 0.69, "PBEsol": 0.73}, "range_of_the_methods_in_decades": 0.5}}}, "agreement_of_the_methods": "Each of the defect's volumes and slopes has 3 methods. Of the 13 that aren't close to zero, they agree on every sign, and their range is a median 12% of the largest size.", "series_in_r²SCAN": {"hydrostatic_pressure": {"volume_change_%": [-1.5, 0.0, 1.5], "pressure_GPa": [2.63, 0.0, -2.44], "lowest_form": {"mean_distance_from_F_to_its_4_nearest_In_Å": [2.301, 2.313, 2.325], "mean_distance_from_an_empty_site_of_O_to_its_neighbours_Å": [2.369, 2.387, 2.404]}, "saddle": {"mean_distance_from_F_to_its_3_nearest_In_Å": [2.229, 2.243, 2.257], "mean_distance_from_an_empty_site_of_O_to_its_neighbours_less_any_that_has_left_its_site_Å": [2.314, 2.333, 2.351]}, "barrier_eV": [1.153, 1.106, 1.055]}, "biaxial_strain_on_(0 0 1)_unless_another_is_named": {"strain_%": [-2.0, -1.0, 0.0, 1.0, 2.0], "stress_GPa": [-5.35, -2.6, 0.0, 2.47, 4.81], "volume_change_per_unit_strain": 1.0, "lowest_form": {"plane": ["(1 0 0)", "(1 0 0)", null, "(0 0 1)", "(0 0 1)"], "mean_distance_from_F_to_its_4_nearest_In_Å": [2.301, 2.307, 2.313, 2.322, 2.332], "mean_distance_from_an_empty_site_of_O_to_its_neighbours_Å": [2.369, 2.378, 2.387, 2.4, 2.413]}, "saddle": {"plane": ["(1 0 0)", "(1 0 0)", null, "(0 1 0)", "(0 1 0)"], "mean_distance_from_F_to_its_3_nearest_In_Å": [2.227, 2.235, 2.243, 2.255, 2.268], "mean_distance_from_an_empty_site_of_O_to_its_neighbours_less_any_that_has_left_its_site_Å": [2.305, 2.319, 2.333, 2.341, 2.35]}, "barrier_eV": [1.113, 1.112, 1.106, 1.04, 0.975]}, "uniaxial_stress_along_[1 1 0]_unless_another_is_named": {"strain_%": [-1.0, 0.0, 1.0], "stress_GPa": [-1.76, 0.0, 1.7], "volume_change_per_unit_strain": 0.34, "lowest_form": {"direction": ["[0 1 -1]", null, "[0 1 1]"], "mean_distance_from_F_to_its_4_nearest_In_Å": [2.31, 2.313, 2.314], "mean_distance_from_an_empty_site_of_O_to_its_neighbours_Å": [2.382, 2.387, 2.388]}, "saddle": {"direction": ["[1 -1 0]", null, "[1 1 0]"], "mean_distance_from_F_to_its_3_nearest_In_Å": [2.233, 2.243, 2.239], "mean_distance_from_an_empty_site_of_O_to_its_neighbours_less_any_that_has_left_its_site_Å": [2.328, 2.333, 2.337]}, "barrier_eV": [1.099, 1.106, 1.079]}}, "run_times": ["r²SCAN relaxation and search for lower states of the perfect supercell, in the DFT code (160 atoms): 91 s on 16 vCPUs (AMD EPYC).", "r²SCAN relaxation and search for lower states, in the DFT code (159 atoms): 132 s on 16 vCPUs (Intel Xeon).", "r²SCAN relaxations and searches for lower states under strain of the perfect supercell, in the DFT code, 8 runs (160 atoms): 135 to 301 s each on 16 vCPUs (AMD EPYC).", "r²SCAN relaxations and searches for lower states under strain, in the DFT code (159 atoms): 977 s on 16 vCPUs (Intel Xeon).", "r²SCAN saddle search and search for lower states, in the DFT code (159 atoms): 1,273 s on 16 vCPUs (Intel Xeon).", "r²SCAN saddle searches and searches for lower states under strain, in the DFT code (159 atoms): 1,108 s on 16 vCPUs (AMD EPYC).", "HSE06 relaxation and search for lower states of the perfect supercell, in the DFT code (160 atoms): 33 s on one H200.", "HSE06 relaxation and search for lower states, in the DFT code (159 atoms): 28 s on one H200.", "HSE06 saddle search and search for lower states, in the DFT code (159 atoms): 29 s on one H200.", "PBEsol relaxation and search for lower states of the perfect supercell, in the DFT code (160 atoms): 94 s on 8 vCPUs (AMD EPYC).", "PBEsol relaxation and search for lower states, in the DFT code (159 atoms): 112 s on 8 vCPUs (AMD EPYC).", "PBEsol saddle search and search for lower states, in the DFT code (159 atoms): 218 s on 8 vCPUs (Intel Xeon)."]}